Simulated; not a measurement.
{"material": "amorphous SiO₂/largely crystalline HfO₂ with an oxide layer of 50% Ra and 50% Yb", "family": "dipole layers between amorphous silica and largely crystalline hafnia", "design": {"dopant": "Yb", "codopant": "Ra", "share": 50}, "added_cations_1e14_per_cm2": {"Ra": 3.63, "Yb": 3.63}, "method": "Learned potentials made this structure. NEP89 quenched the two films, and PET-MAD relaxed them, and then, with every mass set to 25 u, melted the middle of the stack at 5000 K, held it at 3200 K for 4.5 ps, cooled it to 1400 K in 9 ps and then to 100 K, and relaxed it. r²SCAN in VASP at 420 eV (PAW, Γ point, dipole correction) then relaxed it for up to 12 steps, towards 0.12 eV/Å. Atoms tagged 0 stayed where the potentials put them, and those tagged 2 moved as one body. A threshold shift is the vacuum step of a blank, which is the same stack with a layer of HfO₂, less this stack's. The learned potential is poor for open 4f shells, so it melted Lu in place of Yb, and only the DFT relaxation tells the two apart. There Yb is trivalent, with its 4f electrons held in the core, so their levels are left out of the gap. Our DFT code has no PAW file of Eu, Gd or Yb with 4f in the core, so VASP calculated these cells. The undoped ones are our DFT code's.", "check_against_measurements": "This method missed its check: for six elements, differences between mean shifts were 0.32 V off, where 0.25 was allowed and predicting no change gives 0.44. That supports a large change's direction, and not its size. The other quantities are unchecked. No measured shift was compared for Ra. No measured shift was compared for Yb.", "limits": "There is no silicon channel, gate metal or fixed charge, and the layer was put at the interface by hand. The potentials have no explicit long-range electrostatics. PET-MAD's energies favour large dipoles more than r²SCAN's do, so it probably exaggerates differences between layers. The slab's free faces can set its gap. The melt's height is fixed by an assumed volume for each oxide, which the added thickness mostly repeats.", "note": "This is one small glass. Its step scatters from glass to glass by 0.6 to 1.2 V, depending on the layer, so only the mean of many is a prediction. A state's shares are of its weight inside VASP's PAW spheres, and another division would give other shares.", "zero_of_the_shifts": "The blank only adds HfO₂ to HfO₂, which should shift nothing, yet its vacuum step lies 0.26 ± 0.05 V from that of the stack with no layer, for an unknown cause. So the zero of these shifts is unsure by about that much, and those from the blank were mostly more negative than the measured ones.", "threshold_shift_of_all_cells_V": {"mean": -0.791, "standard_error": 0.085, "cells": 128, "mean_from_the_stack_with_no_layer": -0.526}, "r2SCAN": {"vacuum_step_hafnia_less_silica_eV": -1.373, "slab_gap_eV": 3.893, "highest_filled_state_shares": {"Si": 0.0, "O": 0.84, "Hf": 0.01, "Yb": 0.09, "Ra": 0.06}, "lowest_empty_state_shares": {"Si": 0.0, "O": 0.15, "Hf": 0.85, "Yb": 0.0, "Ra": 0.0}, "threshold_shift_V": -0.101, "largest_force_left_eV_per_angstrom": 0.206, "dopants": {"Ra": {"effective_coordination_number": 5.17, "oxygen_bond_angstrom": 2.733, "share_of_its_oxygens_on_Si": 0.11, "share_of_its_oxygens_on_Hf": 0.78}, "Yb": {"effective_coordination_number": 5.18, "oxygen_bond_angstrom": 2.204, "share_of_its_oxygens_on_Si": 0.47, "share_of_its_oxygens_on_Hf": 0.4}}, "Si_O_Si_bridges": 45, "oxygens_on_one_Si": 6, "O_O_bonds": 0}, "structure_from_the_learned_potentials": {"cell_angstrom": [10.5, 10.5, 30.0], "elements": "Si Si O O O O O Si O O Si O O O Si O O O Si O O Si Si O O O O Si O O O O Si O Si O Si O Si O O O O O Si O Si Si Si O O Si Si O O O O O O Si O O O O O Si O Si Si O Si O O O O Hf O Hf Hf Hf O O O O O O Hf Hf Hf O O O Hf Hf Hf O O O O O Hf O O O O Hf Hf O O Hf O Hf O O O Hf Hf O O O Hf Hf O O Hf O Hf Hf O Hf O Hf O O O O O O O O O O O O Yb Ra Yb Yb O O O O Ra Ra O Ra O Yb O O O O", "tags": "000111010100000011001001000110110001111011011111100000000101101100010110222122122112112112122112112122221111222212121212121111222122111111112222111111111111111111", "positions_angstrom": [[7.484, 8.54, 6.439], [7.099, 0.85, 6.428], [1.597, 6.34, 6.097], [8.33, 0.351, 11.693], [3.89, 2.107, 12.852], [9.374, 8.476, 11.521], [4.735, 9.194, 9.106], [2.198, 7.566, 11.416], [6.748, 2.186, 5.561], [0.288, 0.431, 11.186], [2.865, 2.581, 6.564], [6.34, 3.605, 7.672], [8.898, 7.745, 6.486], [1.711, 3.65, 6.127], [1.023, 4.974, 6.738], [5.766, 0.5, 7.327], [3.062, 8.067, 14.621], [8.129, 4.742, 12.073], [5.43, 6.338, 6.202], [4.28, 2.982, 5.924], [6.985, 2.548, 11.13], [6.027, 9.98, 8.578], [9.657, 0.68, 8.258], [9.984, 2.902, 11.686], [5.428, 6.012, 7.818], [2.886, 7.628, 8.054], [1.308, 4.886, 8.34], [4.019, 3.642, 12.16], [1.713, 6.359, 10.476], [9.919, 5.189, 6.546], [6.65, 0.366, 9.739], [0.064, 5.372, 12.832], [6.574, 5.019, 8.454], [10.076, 2.051, 9.052], [5.82, 3.424, 6.131], [1.692, 2.552, 10.424], [6.946, 0.942, 11.19], [3.574, 9.881, 12.866], [4.126, 8.336, 13.405], [6.456, 7.503, 5.773], [3.722, 0.966, 10.504], [9.978, 5.064, 10.266], [7.07, 8.876, 7.987], [3.617, 7.257, 12.217], [6.793, 4.112, 11.404], [6.46, 4.887, 10.043], [9.743, 4.5, 11.767], [4.18, 0.685, 12.059], [9.466, 9.939, 10.942], [3.097, 2.569, 8.163], [2.08, 8.963, 5.967], [1.762, 10.338, 6.798], [2.645, 7.499, 6.449], [8.332, 1.097, 7.447], [2.472, 10.2, 8.242], [7.482, 9.965, 5.627], [10.321, 6.966, 8.497], [2.465, 8.806, 10.427], [4.007, 6.961, 5.76], [0.599, 5.858, 9.42], [5.765, 0.453, 12.169], [2.395, 1.121, 6.043], [9.352, 9.996, 9.318], [4.016, 3.507, 10.538], [0.201, 0.15, 7.127], [9.241, 6.435, 7.376], [7.943, 5.784, 8.067], [0.22, 1.964, 10.588], [3.154, 8.936, 8.975], [1.203, 7.802, 12.679], [3.138, 2.356, 9.772], [5.884, 4.93, 5.475], [5.621, 4.346, 22.509], [5.623, 7.847, 22.502], [8.149, 0.853, 22.703], [0.408, 7.984, 20.326], [8.146, 7.851, 22.7], [4.365, 0.846, 24.086], [0.58, 0.803, 20.384], [9.614, 4.349, 24.098], [2.895, 7.843, 22.693], [0.552, 3.69, 15.331], [8.973, 4.651, 19.807], [0.374, 0.859, 22.505], [6.557, 4.558, 18.73], [8.94, 9.399, 17.313], [4.366, 4.344, 24.092], [9.642, 4.932, 15.998], [5.476, 7.91, 20.422], [5.654, 2.598, 24.466], [3.786, 4.044, 19.436], [0.37, 4.347, 22.515], [9.615, 7.85, 24.087], [7.908, 6.17, 18.99], [7.978, 2.924, 19.029], [3.215, 2.592, 24.521], [1.353, 9.393, 16.317], [3.373, 5.064, 15.41], [0.406, 9.601, 24.449], [1.499, 0.905, 18.628], [1.783, 9.597, 22.982], [0.372, 7.845, 22.504], [2.899, 0.85, 22.696], [3.216, 9.594, 24.507], [8.98, 7.593, 19.891], [5.684, 0.753, 20.321], [5.362, 4.615, 20.393], [9.022, 6.408, 17.344], [8.465, 6.105, 24.52], [9.618, 0.85, 24.089], [5.625, 0.857, 22.507], [1.779, 2.597, 22.995], [0.933, 7.812, 18.43], [5.654, 9.598, 24.454], [4.318, 1.482, 19.17], [7.031, 6.099, 22.991], [10.358, 8.111, 16.651], [8.146, 4.35, 22.712], [6.796, 6.147, 20.868], [3.216, 6.099, 24.517], [8.087, 9.413, 19.085], [7.033, 9.601, 22.99], [6.582, 2.709, 20.724], [6.63, 7.843, 18.693], [2.702, 2.581, 18.66], [1.635, 2.611, 20.832], [4.363, 7.844, 24.081], [1.778, 6.094, 22.994], [8.467, 9.6, 24.518], [0.357, 4.21, 20.323], [0.405, 6.101, 24.466], [7.03, 2.6, 22.997], [1.619, 9.558, 20.887], [7.235, 0.865, 18.899], [6.904, 9.572, 20.875], [9.67, 2.257, 19.876], [4.556, 9.532, 19.824], [1.16, 6.071, 20.738], [8.632, 3.452, 17.168], [8.516, 5.778, 14.653], [8.467, 2.599, 24.525], [5.654, 6.098, 24.458], [0.406, 2.596, 24.468], [2.895, 4.346, 22.709], [2.017, 6.002, 14.093], [5.952, 5.833, 15.046], [9.504, 7.257, 13.217], [2.448, 2.919, 14.816], [9.724, 9.905, 20.052], [3.073, 2.288, 16.758], [5.604, 8.082, 13.858], [0.638, 6.395, 15.739], [3.656, 10.062, 17.326], [10.262, 1.28, 16.486], [9.966, 8.688, 14.659], [2.804, 6.016, 17.869], [2.826, 4.352, 12.914], [1.398, 9.553, 14.17], [1.481, 1.079, 14.492], [5.527, 4.281, 12.468], [4.308, 6.393, 20.138], [1.178, 4.041, 18.522]]}, "structure_after_r2SCAN": {"cell_angstrom": [10.5, 10.5, 30.0], "elements": "Si Si O O O O O Si O O Si O O O Si O O O Si O O Si Si O O O O Si O O O O Si O Si O Si O Si O O O O O Si O Si Si Si O O Si Si O O O O O O Si O O O O O Si O Si Si O Si O O O O Hf O Hf Hf Hf O O O O O O Hf Hf Hf O O O Hf Hf Hf O O O O O Hf O O O O Hf Hf O O Hf O Hf O O O Hf Hf O O O Hf Hf O O Hf O Hf Hf O Hf O Hf O O O O O O O O O O O O Yb Ra Yb Yb O O O O Ra Ra O Ra O Yb O O O O", "tags": "000111010100000011001001000110110001111011011111100000000101101100010110222122122112112112122112112122221111222212121212121111222122111111112222111111111111111111", "positions_angstrom": [[7.484, 8.54, 6.439], [7.099, 0.85, 6.428], [1.597, 6.34, 6.097], [8.326, 0.451, 11.683], [3.916, 2.264, 12.797], [9.22, 8.511, 11.476], [4.735, 9.194, 9.106], [2.109, 7.661, 11.429], [6.748, 2.186, 5.561], [0.256, 0.449, 11.205], [2.865, 2.581, 6.564], [6.34, 3.605, 7.672], [8.898, 7.745, 6.486], [1.711, 3.65, 6.127], [1.023, 4.974, 6.738], [5.766, 0.5, 7.327], [2.913, 8.369, 14.638], [8.115, 4.753, 12.083], [5.43, 6.338, 6.202], [4.28, 2.982, 5.924], [6.93, 2.595, 11.095], [6.027, 9.98, 8.578], [9.657, 0.68, 8.258], [9.994, 2.957, 11.708], [5.428, 6.012, 7.818], [2.886, 7.628, 8.054], [1.308, 4.886, 8.34], [3.988, 3.795, 12.108], [1.673, 6.43, 10.486], [9.919, 5.189, 6.546], [6.64, 0.359, 9.749], [0.034, 5.519, 12.772], [6.574, 5.019, 8.454], [10.076, 2.051, 9.052], [5.82, 3.424, 6.131], [1.686, 2.555, 10.428], [6.92, 0.99, 11.182], [3.515, 10.033, 12.82], [4.018, 8.497, 13.448], [6.456, 7.503, 5.773], [3.78, 1.065, 10.477], [9.969, 5.049, 10.236], [7.07, 8.876, 7.987], [3.472, 7.364, 12.31], [6.78, 4.159, 11.4], [6.466, 4.932, 10.036], [9.735, 4.569, 11.771], [4.185, 0.816, 12.052], [9.415, 9.975, 10.94], [3.097, 2.569, 8.163], [2.08, 8.963, 5.967], [1.762, 10.338, 6.798], [2.645, 7.499, 6.449], [8.332, 1.097, 7.447], [2.472, 10.2, 8.242], [7.482, 9.965, 5.627], [10.321, 6.966, 8.497], [2.453, 8.858, 10.414], [4.007, 6.961, 5.76], [0.598, 5.863, 9.426], [5.762, 0.529, 12.199], [2.395, 1.121, 6.043], [9.34, 10.007, 9.313], [3.958, 3.646, 10.485], [0.201, 0.15, 7.127], [9.241, 6.435, 7.376], [7.943, 5.784, 8.067], [0.205, 1.993, 10.606], [3.154, 8.936, 8.975], [1.078, 8.008, 12.626], [3.136, 2.425, 9.769], [5.884, 4.93, 5.475], [5.444, 5.147, 22.337], [5.446, 8.648, 22.33], [7.971, 1.654, 22.531], [0.262, 8.786, 20.156], [7.968, 8.652, 22.528], [4.187, 1.647, 23.914], [0.414, 1.625, 20.195], [9.437, 5.15, 23.926], [2.717, 8.644, 22.521], [0.592, 4.218, 15.257], [8.866, 5.44, 19.656], [0.197, 1.66, 22.333], [6.499, 5.314, 18.575], [8.746, 10.007, 17.166], [4.189, 5.145, 23.92], [9.697, 5.406, 16.082], [5.352, 8.664, 20.27], [5.477, 3.399, 24.294], [3.791, 4.835, 18.971], [0.193, 5.148, 22.343], [9.437, 8.651, 23.915], [7.791, 6.947, 18.878], [7.871, 3.666, 18.957], [3.038, 3.393, 24.349], [1.069, 9.971, 16.112], [3.309, 5.409, 15.388], [0.229, 10.402, 24.277], [1.185, 1.794, 18.4], [1.606, 10.398, 22.81], [0.195, 8.646, 22.333], [2.721, 1.651, 22.524], [3.038, 10.395, 24.335], [8.841, 8.386, 19.767], [5.492, 1.526, 20.189], [5.213, 5.375, 20.171], [8.901, 7.003, 17.234], [8.288, 6.906, 24.348], [9.441, 1.652, 23.918], [5.448, 1.658, 22.335], [1.601, 3.398, 22.823], [0.771, 8.548, 18.287], [5.477, 10.399, 24.282], [3.926, 2.252, 19.375], [6.853, 6.9, 22.82], [10.134, 8.676, 16.515], [7.969, 5.151, 22.54], [6.648, 6.898, 20.714], [3.039, 6.9, 24.346], [7.932, 10.191, 18.941], [6.856, 10.402, 22.818], [6.411, 3.493, 20.585], [6.523, 8.61, 18.58], [2.55, 3.372, 18.443], [1.504, 3.43, 20.663], [4.186, 8.645, 23.91], [1.601, 6.895, 22.822], [8.29, 10.401, 24.346], [0.24, 5.022, 20.16], [0.228, 6.902, 24.294], [6.853, 3.402, 22.825], [1.455, 10.376, 20.719], [7.05, 1.633, 18.776], [6.758, 10.346, 20.737], [9.494, 3.078, 19.941], [4.442, 10.284, 19.71], [1.022, 6.876, 20.615], [8.595, 3.95, 17.109], [8.531, 6.005, 14.668], [8.289, 3.4, 24.354], [5.477, 6.899, 24.286], [0.229, 3.397, 24.297], [2.718, 5.147, 22.537], [1.925, 6.225, 14.108], [5.907, 5.884, 15.003], [9.467, 7.431, 13.252], [2.415, 3.248, 14.745], [9.592, 10.703, 19.839], [3.081, 2.753, 16.675], [5.502, 8.194, 13.841], [0.542, 6.942, 15.653], [3.158, 10.687, 17.414], [9.911, 1.727, 16.01], [9.784, 9.086, 14.498], [2.736, 6.854, 17.625], [2.833, 4.542, 12.88], [1.301, 9.893, 14.029], [1.444, 1.459, 14.268], [5.511, 4.387, 12.431], [4.179, 7.144, 19.998], [1.029, 4.862, 18.343]]}, "run_times": ["melt and quench of 2 cells with the learned potential PET-MAD, 64 runs (162 atoms): 2,057 to 6,083 s each on 4 vCPUs (AMD EPYC, Intel Xeon).", "r²SCAN relaxation in VASP, 128 runs (162 atoms): 1,213 to 7,098 s each on 16 vCPUs (AMD EPYC, Intel Xeon).", "HSE06 single point in VASP, 4 runs (162 atoms): 1,849 to 2,240 s each on 16 vCPUs (AMD EPYC, Intel Xeon)."]}